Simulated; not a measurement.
{"formula": "Hf3Pd", "space_group": "Cmcm", "property": "Bader charges", "method": {"name": "r²SCAN, with Bader's analysis of the density", "program": "our DFT code", "known_error": "In our tests on over 100 crystals, our DFT code's and VASP's mean charges of an element differed by 0.01 e in the median, and by about 0.3 e at most, in perchlorates, where our DFT code's match a calculation with all the electrons."}, "notes": ["Sites are numbered by element in the order of the structure's list, and are given only where an element's atoms differ by 0.05 e or more.", "A Bader charge is not an oxidation state: in a salt it's usually smaller, and in an alloy it also counts how the atoms share the space.", "Our own script averages the atoms' charges, and gives any maximum of the density on a bond between two like atoms of a non-metal or metalloid to those atoms.", "Electrons between the atoms, as in an electride, count as an atom's unless the density has a maximum there.", "The values leave out spin–orbit coupling."], "caution": "The crystal's structure or ground state is in some doubt; see the notes after the results.", "values": {"mean_charges_e": {"Hf": 0.66, "Pd": -1.98}, "charges_of_unlike_sites_e": {"Hf1": 0.87, "Hf2": 0.56}, "mean_basin_volumes_Å3": {"Hf": 19.3, "Pd": 23.8}}, "structure": {"cell": {"a": 3.228, "b": 11.064, "c": 9.167}, "sites": [["Hf", "4c", 0, 0.0647, 0.25], ["Hf", "8f", 0, 0.3704, 0.0451], ["Pd", "4c", 0, 0.7704, 0.25]], "relaxed_in": "r²SCAN", "starting_structure": "a guess, made by putting other elements into a known structure and scaling its cell"}, "ground_state": {"method": "r²SCAN", "program": "our DFT code", "energy_above_hull_meV_per_atom": 59, "magnetic_order": "none"}, "notes_on_the_results": {"notes": ["The remaining notes are on the crystal's structure and ground state.", "Another structure of this formula, one from Alexandria in space group P4/mmm, lies 17 meV per atom below the crystal."]}, "run_times": {"this_property": ["Our DFT code, r²SCAN single point with Bader charges (8 atoms, 600 k-points): 78 s on 4 vCPUs (Intel Xeon)."]}}